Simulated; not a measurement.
{"formula": "AlF3", "space_group": "Pm-3m", "property": "dielectric response", "method": {"name": "r²SCAN perturbation theory, at 0 K", "program": "dft", "known_error": "In our tests against measurements, in r²SCAN, electronic permittivities of main-group and closed-shell compounds were typically 4% too high (65 crystals), and static ones under 20 were 4% off (85, mostly measured at room temperature)."}, "notes": ["The indices and the reflectance, at normal incidence, hold well below the gap and above the vibrations, and the polarisability is by Clausius and Mossotti's relation.", "Tensors have x along a and y in the plane of a and b, and a Born tensor is that of the atom at its site's listed position, with a row for each direction of the field.", "The listed frequencies are harmonic, at Γ and transverse, with each degenerate set given once. Stability away from Γ wasn't calculated.", "The remaining notes are on the crystal's structure and ground state.", "A real form can lie above another if it is made at high pressure or temperature. DFT can also misrank two forms, as r²SCAN puts rutile above anatase, and hcp Co above bcc.", "The gap of a halide in r²SCAN is typically 25 to 35% too narrow, by our tests."], "values": {"static_permittivity": 4.61, "electronic_permittivity": 1.85, "ionic_permittivity": 2.76, "refractive_index": 1.36, "principal_refractive_indices": [1.361, 1.361, 1.361], "birefringence": 0.0, "reflectance_below_the_gap": 0.023, "electronic_polarisability_Å3_per_formula_unit": 2.46, "static_permittivity_tensor": [[4.61, 0, 0], [0, 4.61, 0], [0, 0, 4.61]], "electronic_permittivity_tensor": [[1.85, 0, 0], [0, 1.85, 0], [0, 0, 1.85]], "born_charges_e": [{"site": "Al", "mean": 2.98}, {"site": "F", "mean": -0.99, "tensor": [[-1.6, 0, 0], [0, -0.69, 0], [0, 0, -0.69]]}], "infrared_active_frequencies_cm-1": [334, 666], "permittivity_that_each_adds": [2.04, 0.71], "other_optical_frequencies_cm-1": [229], "highest_polar_longitudinal_frequency_cm-1": 814}, "measured": ["Measured on AlF3 (R-3c): refractive index 1.38 (average index).", "Measured on AlF3 (triclinic): refractive index 1.38 (at 589 nm).", "Measured on AlF3 (R-3c): refractive index 1.38 (at 589 nm).", "Measured on AlF3 (R-3c): static permittivity 6."], "structure": {"cell": {"a": 3.596}, "sites": [["Al", "1a", 0, 0, 0], ["F", "3d", 0.5, 0, 0]], "relaxed_in": "r²SCAN", "starting_structure": "a calculated one from the Materials Project"}, "ground_state": {"method": "r²SCAN", "program": "dft", "energy_above_hull_meV_per_atom": 10, "magnetic_order": "none"}, "notes_on_the_results": {"notes": ["Of the 2.76 that the ions add to the mean permittivity, 2.04 comes from the vibration at 334 cm⁻¹ (kinetic energy 55% F and 45% Al) and 0.71 from that at 666 cm⁻¹ (77% F and 23% Al). The polar vibrations' mean frequency, weighted by what each adds and taken over inverse squares, is 371 cm⁻¹.", "The lowest optical vibration's kinetic energy is 100% F, and the highest one's 77% F and 23% Al.", "The structure's symmetry forbids piezoelectricity.", "The remaining notes are on the crystal's structure and ground state.", "The crystal lies 10 meV per atom above another structure of this formula, a measured one (COD 1000467) in space group R-3c."]}, "run_times": {"this_property": ["r²SCAN DFPT Γ-point phonons, permittivity and Born charges with their ground state (4 atoms, 256 k-points, further k-points of its own for the field's response): 9 s on 4 vCPUs (AMD EPYC)."]}}